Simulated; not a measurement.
{"formula": "KMnCl3", "space_group": "Pnma", "property": "band gap and magnetic moments under pressure", "method": {"name": "r²SCAN+U (U = 1.7 eV on Mn), from cells of slightly less and more volume with the shape and atoms relaxed, at 0 K", "program": "dft", "known_error": "In our tests of r²SCAN on nine mostly stiff crystals without moments, the gap's dE/d ln V was on average 1.0 eV from the measured one and its dE/dP 7 meV per GPa, though a soft crystal's error per GPa can be many times that, and those tests say nothing of a magnet's slopes."}, "notes": ["The remaining notes are on the crystal's structure and ground state.", "In our tests on five chlorides and bromides, the gap in r²SCAN with a U was up to 1.5 eV too narrow.", "r²SCAN+U can choose the wrong magnetic order, or give one to a crystal that really has none."], "caution": "The crystal's structure or ground state is in some doubt; see the notes after the results.", "structure": {"cell": {"a": 8.819, "b": 3.879, "c": 14.41}, "sites": [["K", "4c", 0.0654, 0.25, 0.1768], ["Mn", "4c", 0.3332, 0.25, 0.9457], ["Cl", "4c", 0.2173, 0.25, 0.7925], ["Cl", "4c", 0.328, 0.25, 0.5079], ["Cl", "4c", 0.4802, 0.25, 0.1002]], "relaxed_in": "r²SCAN+U (U = 1.7 eV on Mn)", "starting_structure": "a calculated one from the Materials Project"}, "values": {"gap_slope_with_pressure_meV_per_GPa": -81.7, "gap_slope_with_log_volume_eV": 1.99, "least_direct_gap_slope_with_log_volume_eV": 1.68, "log_moment_slope_with_log_volume": 0.01, "hydrostatic_bulk_modulus_GPa": 24.3}, "ground_state": {"method": "r²SCAN+U", "program": "dft", "energy_above_hull_meV_per_atom": 0, "band_gap_eV": 4.11, "magnetic_order": "antiferromagnetic", "kind_of_order_is_decided_in_this_method": false}, "notes_on_the_results": {"notes": ["With 2% less and more volume (steps of 0.02 in ln V), and the shape and atoms relaxed, in the same magnetic order, the pressure changes by +0.51 and −0.46 GPa, which is a bulk modulus of 24.3 GPa. Each 1% of volume changes a by 0.48%, b by 0.22% and c by 0.30%.", "The r²SCAN+U gap changes by −41 meV when squeezed and by +39 meV when stretched, so dE/d ln V is 1.99 eV and dE/dP is −81.7 meV per GPa.", "The least direct gap changes by −34 meV when squeezed and by +33 meV when stretched, so its dE/d ln V is 1.68 eV and its dE/dP is −69.1 meV per GPa.", "The integral of the spin density's size, which is 1.00 μB per atom, changes by −0.02% when squeezed and by +0.01% when stretched, so d ln m/d ln V is 0.01.", "The remaining notes are on the crystal's structure and ground state.", "The magnetic order is undecided, since the lowest states are too close to rank with confidence.", "The gap depends on the order: in r²SCAN+U and on the same k-points, another state, with a net moment of 5.0 μB per formula unit, has a gap that is 0.06 eV narrower."]}, "run_times": {"this_property": ["r²SCAN+U relaxation in a fixed cell, 8 runs (20 atoms, 84 k-points, spin-polarised): from 21 s (1 step) to 49 s (4 steps) on 16 vCPUs (AMD EPYC), summing to 4.2 min.", "r²SCAN+U single point with band energies, 3 runs (20 atoms, 84 k-points, bands at 48 k-points, spin-polarised): 26 to 32 s each on 16 vCPUs, summing to 87 s.", "Together these used 91 vCPU-minutes."]}}